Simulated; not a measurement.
{"what": "The passage of one Ru atom through monolayer 1H-MoS₂ with three empty S columns about one ring.", "series": ["Metals through monolayer 1H-MoS₂ with three empty S columns about one ring (the metal changes)", "Ru through openings in monolayer 1H-MoS₂ (the opening changes)"], "method": "Plane-wave PAW DFT in our DFT code, with a smooth cutoff about 450 eV, Gaussian smearing of 0.01 eV, a dipole correction and a search for lower electronic states at each minimum and top. Structures, and every value that names no other method, are from r²SCAN+rVV10 on Γ alone, at its own lattice constant. The values of HSE06+rVV10, rev-vdW-DF2, RPBE are single points at those structures, and not their own minima or saddles. HSE06's rVV10 has our DFT code's own fitted damping. RPBE has no dispersion. Each value under energies includes the change that r²SCAN+rVV10 gave on a Γ-centred 3×3 k-mesh. The periodic cell is neutral, with one guest, and the sheet free-standing, with no substrate, metal film or field. Energies are static, with no zero-point or thermal terms, and with collinear spin and no spin–orbit coupling.", "search": "The learned potential PET-MAD-S 1.6 proposed the structures: it dropped the atom on up to ten spots of each face (or of one, where they're alike) and put it at 16 random places in the sheet, all within 2.4 Å of the defect's middle, and relaxed 3 ways through, of which 1 had its minima relaxed in DFT. The minima and tops given here were then relaxed in r²SCAN+rVV10, with every atom free and the cell fixed, the tops by a climbing elastic band. The atom was also dropped into the widest channel in r²SCAN+rVV10 itself. The path is the lowest over all those hops, which may be joined through copies by symmetry. Hops that looked far lower than the highest weren't climbed. No path was tried on which the atom stays behind in place of one of the sheet's, so a lower route may exist. The landings and the path were chosen on the coarser k-mesh. In choosing the deepest minimum, two more within 0.15 eV of the lowest were also compared on the finer one.", "lab_check": "The barriers are unchecked, as we found no measured one for a metal's passage through a known opening. Against related measurements, mostly on supported sheets or bulk crystals, r²SCAN+rVV10 missed two of our marks. Taking a top under the free atom's energy plus 0.3 eV as passable, it gave 4 of 5 reported outcomes (3 of them inferred with DFT's help), but not the only one that was blocked, Au at bilayer silica. For K on graphene it gave a binding 46% (0.46 eV) stronger, and a height just over 7% lower, than those on graphite, against marks of 25% and 7%. It met our marks on 6 bond lengths in graphene's holes (1.2% off on average; 4 are EXAFS fits of N-doped carbon powders) and on adatoms' sites and magnetism (5 of 6 right, but not Co's site).", "known_errors": "The search can miss a lower path or minimum. A second one, with other random starts and twice the effort, moved 5 of 58 random cases' barriers by over 0.1 eV: one down by 0.4 eV (53%), and four up by 8 to 14%. Another learned potential led DFT to a barrier over 0.1 eV lower in 2 of 27 (by 4 to 5%), and to such a deeper minimum in 1 of 28 (by 7% of its binding). Cells about twice as large moved 10 barriers by 0.05 eV on average (1.5% of their mean, but 45% of the smallest), and their binding energies by up to 7%, though the cases that depend most on the k-mesh weren't among them. In 4 cases VASP, on the same structures, differed by up to 0.02 eV in the barrier (at most 8%) and up to 0.13 eV in the binding energy (29% of that one).", "definitions": "A minimum counts if the guest has pulled none of the sheet's atoms from its place and lies within 3.2 Å of the defect's axis, or else only where no other was found. A landing is the lowest such one that an atom dropped from that side relaxed into, which can lie within the sheet, or at which the proposed paths stopped at over 2.1 Å from the middle on that side, if the way from there has the same top. A barrier is the path's top over that landing, so it leaves out the energy to get away again afterwards. The binding energy is the free atom's and the empty sheet's, less that of the deepest minimum that counts, which needn't lie on the path. A height is over the sheet's middle plane, as that lies about the atom. The solid metal is hcp Ru.", "empty_sheet": {"cell": "Mo27S48", "unstrained_lattice_constant_A": 3.172, "faces_are_alike": true, "widest_straight_channel_radius_to_the_nuclei_A": 1.84, "cell_moment_muB": {"r²SCAN+rVV10": 2.0, "HSE06+rVV10": 2.0, "rev-vdW-DF2": 0.0, "RPBE": 2.0}, "highest_filled_and_lowest_empty_level_from_the_upper_vacuum_eV": {"r²SCAN+rVV10": [-5.76, -5.4], "HSE06+rVV10": [-6.04, -5.14]}, "about": "This is the lowest form that was found from starts near the plain cut. One whose atoms have hopped to other sites could be lower.", "largest_move_as_the_opening_relaxed_A": 0.34}, "free_atom_moment_muB": {"r²SCAN+rVV10": 4.0, "HSE06+rVV10": 4.0, "rev-vdW-DF2": 4.0, "RPBE": 4.0}, "outcome": "In r²SCAN+rVV10 the cell's moment is 2 μB at the upper landing and 0 at the top, so the barrier assumes that the spin changes freely on the way. In r²SCAN+rVV10 the opening holds the atom 3.2 eV more tightly than the perfect sheet does, so getting away costs more than passing.", "energies": {"barrier_from_above_eV": {"r²SCAN+rVV10": 1.14, "HSE06+rVV10": 1.15, "rev-vdW-DF2": 0.93, "RPBE": 1.27}, "binding_energy_eV": {"r²SCAN+rVV10": 6.04, "HSE06+rVV10": 5.38, "rev-vdW-DF2": 6.73, "RPBE": 5.42}, "top_over_the_free_atom_eV": {"r²SCAN+rVV10": -4.86, "HSE06+rVV10": -4.3, "rev-vdW-DF2": -5.62, "RPBE": -4.06}, "top_over_the_deepest_minimum_eV": {"r²SCAN+rVV10": 1.18, "HSE06+rVV10": 1.09, "rev-vdW-DF2": 1.1, "RPBE": 1.36}, "deepest_minimum_over_the_solid_metal_eV": {"r²SCAN+rVV10": 0.64}, "top_over_the_solid_metal_eV": {"r²SCAN+rVV10": 1.81}, "deepest_minimum_over_an_adatom_on_the_perfect_sheet_eV": {"r²SCAN+rVV10": -3.19, "HSE06+rVV10": -2.89, "rev-vdW-DF2": -3.53, "RPBE": -3.16}, "top_over_an_adatom_on_the_perfect_sheet_eV": {"r²SCAN+rVV10": -2.01, "HSE06+rVV10": -1.81, "rev-vdW-DF2": -2.43, "RPBE": -1.8}}, "agreement": {"barrier_from_above": "The 4 functionals span 0.34 eV (30% of r²SCAN+rVV10's value), and agree on the sign.", "binding_energy": "The 4 functionals span 1.35 eV (22% of r²SCAN+rVV10's value), and agree on the sign.", "top_over_the_free_atom": "The 4 functionals span 1.56 eV (32% of r²SCAN+rVV10's value), and agree on the sign."}, "rates": {"about": "log₁₀ of the passages a second of an atom at the upper landing, by Arrhenius's law with an assumed, and not calculated, attempt frequency of 10¹³ per second. It leaves out getting away on the far side, and the atom's leaving by easier ways.", "at_100_C": {"r²SCAN+rVV10": -2.4, "HSE06+rVV10": -2.5, "rev-vdW-DF2": 0.4, "RPBE": -4.2, "spread_in_decades": 4.6}, "at_400_C": {"r²SCAN+rVV10": 4.5, "HSE06+rVV10": 4.4, "rev-vdW-DF2": 6.0, "RPBE": 3.5, "spread_in_decades": 2.5}}, "landing_from_above": {"height_A": 1.41, "nearest_neighbours_A": {"Mo": [2.45, 2.46, 2.55]}, "guest_hirshfeld_moment_muB": 1.41, "guest_bader_charge_e": -0.26, "sheet_bonds_opened": ["Mo–Mo from 2.84 to 3.49 Å", "Mo–Mo from 2.81 to 3.41 Å"], "largest_move_of_a_sheet_atom_A": 0.6, "cell_moment_muB": {"r²SCAN+rVV10": 2.0, "HSE06+rVV10": 2.0, "rev-vdW-DF2": 2.0, "RPBE": 2.0}, "highest_filled_and_lowest_empty_level_from_the_upper_vacuum_eV": {"r²SCAN+rVV10": [-5.69, -5.13], "HSE06+rVV10": [-6.0, -5.0]}}, "deepest_minimum": {"height_A": 0.98, "nearest_neighbours_A": {"Mo": [2.2, 2.49, 2.77], "S": [2.32]}, "guest_hirshfeld_moment_muB": 0.0, "guest_bader_charge_e": -0.31, "sheet_bonds_opened": ["Mo–Mo from 2.84 to 3.46 Å", "Mo–S from 2.31 to 3.27 Å", "Mo–Mo from 2.81 to 3.34 Å", "Mo–Mo from 2.84 to 3.45 Å"], "largest_move_of_a_sheet_atom_A": 1.12, "cell_moment_muB": {"r²SCAN+rVV10": 0.0, "HSE06+rVV10": 0.0, "rev-vdW-DF2": 0.0, "RPBE": 0.0}, "highest_filled_and_lowest_empty_level_from_the_upper_vacuum_eV": {"r²SCAN+rVV10": [-5.81, -5.28], "HSE06+rVV10": [-6.07, -5.17]}}, "top_of_the_path": {"height_A": 0.0, "nearest_neighbours_A": {"Mo": [2.27, 2.33, 2.34, 3.11]}, "guest_hirshfeld_moment_muB": 0.57, "guest_bader_charge_e": -0.29, "sheet_bonds_opened": ["Mo–Mo from 2.84 to 3.62 Å", "Mo–Mo from 2.81 to 3.86 Å", "Mo–Mo from 2.84 to 3.85 Å"], "largest_move_of_a_sheet_atom_A": 1.11, "cell_moment_muB": {"r²SCAN+rVV10": 0.0, "HSE06+rVV10": 0.0, "rev-vdW-DF2": 0.0, "RPBE": 0.0}, "highest_filled_and_lowest_empty_level_from_the_upper_vacuum_eV": {"r²SCAN+rVV10": [-5.69, -5.45], "HSE06+rVV10": [-5.99, -5.38]}, "energy_of_bending_the_sheet_alone_eV": 1.64}, "path": {"about": "From above to below, in r²SCAN+rVV10, without the finer mesh. Energies count from the landing from above, and the images' include the smearing's entropy.", "steps": [{"minimum_eV": 0.0, "height_A": 1.41, "nearest_neighbours_A": {"Mo": [2.45, 2.46, 2.55]}}, {"hop": "climbed", "top_eV": 0.15, "images_height_A": [1.41, 1.36, 1.17, 1.05, 0.98], "images_eV": [0.0, 0.02, 0.15, 0.12, -0.02], "images_cell_moment_muB": [2.0, 2.0, 0.0, 0.0, 0.0]}, {"minimum_eV": -0.02, "height_A": 0.98, "nearest_neighbours_A": {"Mo": [2.2, 2.49, 2.77], "S": [2.32]}}, {"hop": "climbed", "top_eV": 1.05, "images_height_A": [0.98, 1.05, 0.85, 0.39, 0.0, -0.39, -0.82, -1.06, -0.98], "images_eV": [-0.02, 0.15, 0.28, 0.7, 1.09, 0.68, 0.32, 0.13, -0.02], "images_cell_moment_muB": [0, 0, 0, 0, 0, 0, 0, 0, 0]}, {"minimum_eV": -0.02, "height_A": -0.98, "nearest_neighbours_A": {"Mo": [2.2, 2.49, 2.77], "S": [2.32]}}, {"hop": "a copy of another by symmetry", "top_eV": 0.15, "images_height_A": [-0.98, -1.05, -1.17, -1.36, -1.41], "images_eV": [-0.02, 0.12, 0.15, 0.02, 0.0], "images_cell_moment_muB": [0.0, 0.0, 0.0, 2.0, 2.0]}, {"minimum_eV": 0.0, "height_A": -1.41, "nearest_neighbours_A": {"Mo": [2.45, 2.46, 2.55]}}], "crosses_this_far_from_the_axis_A": 1.6}, "structures": {"about": "Cartesian positions in Å, from r²SCAN+rVV10, of the guest and of 24 of the sheet's atoms about its way.", "cell": [[14.276, 8.242, 0.0], [-14.276, 8.242, 0.0], [0.0, 0.0, 17.0]], "empty": ["Mo 4.66 -0.88 0.00", "Mo 3.05 1.74 0.00", "S 4.67 0.93 1.55", "S 4.67 0.93 -1.55", "S -3.13 3.54 1.55", "S -3.13 3.54 -1.55", "Mo 0.00 1.65 0.00", "Mo -1.56 4.42 0.00", "S 0.00 3.32 1.59", "S 0.00 3.32 -1.59", "Mo 1.56 4.42 0.00", "S 3.13 3.54 1.55", "S 3.13 3.54 -1.55", "Mo 0.00 -3.51 0.00", "S 1.51 -4.49 1.54", "S 1.51 -4.49 -1.54", "Mo -1.57 -0.68 0.00", "Mo 3.07 -3.56 0.00", "Mo 1.57 -0.68 0.00", "S 2.95 -1.66 1.58", "S 2.95 -1.66 -1.58", "S -2.95 -1.66 1.58", "S -2.95 -1.66 -1.58", "Mo -3.05 1.74 0.00"], "landing_from_above": ["Ru 1.13 0.78 1.36", "Mo 4.63 -0.89 0.01", "Mo 3.08 1.78 0.06", "S 4.67 0.92 1.57", "S 4.66 0.92 -1.53", "S -3.15 3.63 1.54", "S -3.19 3.63 -1.59", "Mo -0.44 1.74 -0.26", "Mo -1.61 4.54 -0.05", "S -0.08 3.34 1.47", "S -0.06 3.54 -1.70", "Mo 1.55 4.47 -0.01", "S 3.12 3.59 1.57", "S 3.13 3.57 -1.54", "Mo 0.05 -3.58 0.02", "S 1.55 -4.55 1.56", "S 1.53 -4.56 -1.55", "Mo -1.26 -0.91 0.03", "Mo 3.11 -3.65 -0.01", "Mo 1.28 -1.20 -0.09", "S 2.89 -1.76 1.54", "S 2.97 -1.78 -1.63", "S -2.84 -1.66 1.59", "S -2.84 -1.67 -1.54", "Mo -3.03 1.86 -0.02"], "deepest_minimum": ["Ru 0.73 1.46 0.81", "Mo 4.61 -0.86 0.01", "Mo 3.08 1.79 0.08", "S 4.67 0.93 1.59", "S 4.66 0.94 -1.53", "S -3.13 3.61 1.54", "S -3.17 3.62 -1.58", "Mo -0.66 1.50 -0.90", "Mo -1.59 4.52 -0.04", "S 0.01 3.53 1.58", "S -0.02 3.64 -1.69", "Mo 1.58 4.51 0.05", "S 3.18 3.62 1.60", "S 3.15 3.58 -1.50", "Mo 0.02 -3.59 0.01", "S 1.54 -4.53 1.58", "S 1.53 -4.54 -1.54", "Mo -1.23 -1.12 0.01", "Mo 3.08 -3.60 0.01", "Mo 1.23 -1.13 -0.06", "S 2.85 -1.70 1.56", "S 2.90 -1.73 -1.59", "S -2.89 -1.71 1.58", "S -2.86 -1.72 -1.57", "Mo -3.04 1.82 -0.01"], "top_of_the_path": ["Ru 1.16 1.05 0.00", "Mo 4.67 -0.86 0.00", "Mo 3.28 1.86 0.00", "S 4.77 0.93 1.59", "S 4.77 0.93 -1.59", "S -3.26 3.79 1.63", "S -3.25 3.79 -1.63", "Mo -1.11 1.64 0.00", "Mo -1.66 4.55 0.00", "S -0.15 3.27 1.53", "S -0.15 3.27 -1.52", "Mo 1.56 4.38 0.00", "S 3.16 3.62 1.59", "S 3.16 3.62 -1.59", "Mo 0.07 -3.59 0.00", "S 1.56 -4.59 1.57", "S 1.56 -4.59 -1.57", "Mo -1.11 -1.07 0.00", "Mo 3.13 -3.71 0.00", "Mo 1.45 -1.26 0.00", "S 3.00 -1.82 1.62", "S 3.00 -1.82 -1.62", "S -2.80 -1.66 1.55", "S -2.80 -1.66 -1.55", "Mo -3.32 2.09 0.00"]}, "run_times": ["relaxation with r²SCAN+rVV10 in our DFT code (3 atoms): 6 s on 8 vCPUs (AMD EPYC).", "starting structures, relaxed by the learned potential PET-MAD-S 1.6 (75 atoms): 55 s on 4 vCPUs (AMD EPYC).", "r²SCAN+rVV10 relaxations in our DFT code, with searches for lower electronic states, 25 runs (75 to 76 atoms): 356 to 1,300 s each on 16 vCPUs (AMD EPYC, Intel Xeon).", "a search for resting places and paths, by the learned potential PET-MAD-S 1.6 (76 atoms): 779 s on 8 vCPUs (AMD EPYC).", "r²SCAN+rVV10 climbing elastic band in our DFT code, with a search for lower electronic states at its top, 2 runs (76 atoms): 986 to 1,482 s each on 16 vCPUs (AMD EPYC).", "single points in our DFT code, with searches for lower electronic states, by r²SCAN+rVV10, rev-vdW-DF2, RPBE, 6 runs (1 to 76 atoms): 30 to 816 s each on 16 vCPUs (AMD EPYC).", "HSE06+rVV10 single point in our DFT code, started from r²SCAN+rVV10's, with searches for lower electronic states, 4 runs (1 to 76 atoms): 26 to 61 s each on one H200.", "HSE06+rVV10 single point in our DFT code, started from r²SCAN+rVV10's, with searches for lower electronic states (76 atoms): 96 s on one H100.", "single points in our DFT code, with searches for lower electronic states, by r²SCAN+rVV10 (75 atoms): 373 s on 16 vCPUs (AMD EPYC).", "r²SCAN+rVV10 relaxation of the solid metal in our DFT code (2 atoms): 10 s on 8 vCPUs (AMD EPYC)."]}